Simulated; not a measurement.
{"film": "amorphous In–Ga–Zn oxide (In:Ga:Zn = 5:1:3)", "defect": "one H in an oxygen vacancy", "method": "Plane-wave PAW DFT in VASP 6.6.1, with the potentials In_d, Ga_d_GW, Zn, O and H, at 450 eV, in a periodic amorphous cell of about 72 metal atoms, made self-consistent at the one k-point (¼, ¼, ¼). Each run begins with a rough one in PBEsol, which in a charged cell gives a BRMIX warning, as it starts from neutral atoms. Every run is a single point at a structure that r²SCAN relaxed in our DFT code, in a cell that a learned potential had quenched. A defect's structure is a minimum from a search about one site. It needn't be the lowest there, nor its charge the stable one. The cell has one defect for about 100 O, and a uniform background cancels any charge. Its O are matched to the perfect film's by the least movement, which also names any vacant site, and a distance from the defect is from the nearest of that site and its H. r²SCAN and LAK are meta-GGAs, and HSE06 is a screened hybrid. A shift is a core electron's binding energy, as XPS sees it, less its element's mean in the perfect cell. An initial-state shift has no hole, and is that of the depth of r²SCAN's 1s level, for the metals too. A shift with the hole comes from the cost in total energy of taking an electron from one atom's O 1s, In 3d, Ga 2p or Zn 2p shell and out of the cell, while the valence electrons relax, without spin, and the atoms and the other core electrons are held. That cost less the 1s level's depth is set against its mean over eight O, or two atoms of that metal, drawn at random from the perfect cell, and the difference is added to the initial-state shift. A defect's cell is aligned with the perfect one on the levels of the half of the atoms that lie furthest from the defect. The atoms described are any hydroxyl's O, the nearest metal to any H on metal and, where electrons are trapped, the nearby metal or pair of metals whose spheres gain most s electrons in r²SCAN. Beside an H, those must also match the metals that hold the electrons in our DFT code. If that leaves no O or no metal, the most changed one is added, which is that within 4 Å whose 1s level the defect moves most, up or down. In, Ga and Zn count as bonded to O within 2.65, 2.35 and 2.5 Å, and to H within 2.45, 2.2 and 2.25, and H to O within 1.3.", "film's_making": "The film is modelled by 6 cubic, periodic and stoichiometric cells of 168 atoms, with no surface and no hydrogen of their own. A learned potential cooled each from a melt, at 10 K/ps from 1,900 to 700 K, at no pressure. 2 more of this film's cells were dropped for beginning to crystallise. r²SCAN relaxed the cells to zero pressure, though a cube keeps a shear stress of about 1 GPa, and aged them: it put a vacancy (neutral, and +2) or a proton at each O, or a hydride beside each metal atom, relaxed, undid that and relaxed again, and kept any form that was over 0.04 eV lower with no O–O or metal–metal bond. A wider search can still find lower ones. A sputtered or ALD film isn't made so, and its structure may differ.", "known_errors": "An initial-state shift can have the wrong sign beside a defect: in our first 450 or so defects, r²SCAN's hole added 0.4 to 1.0 eV at a hydroxyl, and took 0.3 to 1.0 eV from a metal with trapped electrons, 0.2 ± 0.1 from a hydride's metal and 0.1 ± 0.2 from an O beside a vacancy. Beside a charged defect that was alone, with no free carriers, the shifts would be roughly 0.2 eV higher for each positive charge and lower for each negative one, which can be 100% of them, and that isn't added. The few drawn atoms leave the zero of the shifts with a hole unsure by about 0.04 eV, or 8% of a shift of 0.5 eV. In five defects' cells, a cutoff of 600 eV or four k-points moved r²SCAN's shifts by at most 0.01 eV, or 2% of their mean size. Between gases, such shifts were within about 5% of those of PySCF with all electrons, though each metal had only two or three gases. No larger cell was tried, and no second code has repeated a film.", "lab_check": "Against hydroxyls' measured O 1s shifts in eight crystalline hydroxides and oxyhydroxides, r²SCAN's were 14% (0.16 eV) off on average, mostly too small, which passes our bar of 25%. LAK's and HSE06's were 12% off. In amorphous InGaZnO₄, ZnGa₂O₄ and ZnAl₂O₄, seven separations of O 1s from a metal's line, less the same in that metal's own oxide, were 92% (0.23 eV) off in r²SCAN, which misses that bar, though the sources themselves scatter by 0.1 to 0.3 eV. The shifts of metal–metal bonds in GaSe and InSe had the right sign and were 33% too small, but are too few for a test. No shift at a vacancy or a hydride was checked.", "series": "XPS shifts: single H atoms in oxygen vacancies in amorphous In–Ga–Zn oxide (In:Ga:Zn = 5:1:3)", "cell": {"name": "cell 5, site 82", "atoms_with_no_defect": "In40 Ga8 Zn24 O96", "side_Å": 12.97, "film's_density_g/cm³": 6.31}, "charge": "+1", "hydrogen_is": "H on metal", "metals_about_the_vacant_site_in_the_perfect_film": "In4", "atoms_within_4_Å_of_the_defect_or_described_below,_by_their_numbers_in_this_cell,_xyz_in_Å": "the vacant site: -0.22 0.08 0.02; H 167: 0.00 0.00 0.00; In 24: 1.16 1.47 -0.55; In 32: -0.19 -0.47 1.99; In 27: -0.17 -1.98 -0.92; O 100: -0.07 -2.44 1.13; O 152: -0.75 2.68 -0.73; O 165: 2.05 -0.29 1.99; O 117: -0.68 1.75 2.32; O 145: 0.86 0.81 -2.67; O 114: -2.24 -2.22 -0.45; O 102: 1.91 -1.93 -1.58; O 155: 3.12 0.69 -0.39; O 146: -2.23 -1.23 2.18; O 125: -3.26 0.68 -1.16; O 118: 1.71 2.88 1.03; In 6: -1.84 3.09 1.07; In 3: -2.00 2.21 -2.34; O 73: -0.43 -2.12 -2.98; Ga 41: -3.60 -1.10 -0.95; Zn 59: 2.43 -0.47 -2.84; Ga 46: 3.66 -0.18 1.18; Zn 50: -0.35 -0.33 -3.87", "atoms": [{"line": "O 1s of atom 125", "is": "the most changed O within 4 Å", "neighbours_(and_how_many_O_each_metal_has)": "Ga at 1.82 Å (4 O), In at 2.11 Å (6 O), In at 2.30 Å (5 O)", "from_the_defect_Å": 3.31, "in_the_perfect_film": "Ga at 1.85 Å (4 O), In at 2.15 Å (6 O), In at 2.20 Å (5 O)", "moved_from_there_Å": 0.28, "initial-state_shift_in_r²SCAN_eV": -0.48, "of_which_the_change_from_the_perfect_film_eV": -0.65, "shift_with_the_hole_eV": {"r²SCAN": -0.44, "LAK": -0.41, "HSE06": -0.44}}, {"line": "In 3d of atom 24", "is": "the nearest metal to an H on metal", "neighbours": "O at 2.12, 2.18, 2.21, 2.25 and 2.26 Å; H at 1.95 Å; nearest metal In at 3.10 Å", "from_the_defect_Å": 1.95, "in_the_perfect_film": "O at 2.11, 2.13, 2.17, 2.20, 2.23 and 2.34 Å; nearest metal In at 3.12 Å", "moved_from_there_Å": 0.13, "initial-state_shift_in_r²SCAN_eV": 0.39, "of_which_the_change_from_the_perfect_film_eV": 0.47, "shift_with_the_hole_eV": {"r²SCAN": 0.24, "LAK": 0.24, "HSE06": 0.26}}], "other_atoms_within_4_Å": {"columns": "the atom (and its neighbours), its distance from the defect in Å, its initial-state shift in r²SCAN, and the change in that from the perfect film, in eV", "rows": ["In 32 (5 O and 1 H, was 6 O) 2.04 0.18 0.63", "In 27 (5 O and 1 H, was 6 O) 2.19 0.16 0.40", "O 100 (In4) 2.69 0.18 0.27", "O 152 (In4) 2.75 0.51 0.28", "O 165 (InGaZn) 2.87 -0.45 0.04", "O 117 (In4) 2.88 0.42 0.23", "O 145 (In2Zn2) 2.92 0.04 0.10", "O 114 (In2Ga) 3.10 -0.31 0.13", "O 102 (In2Zn2) 3.15 -0.02 0.11", "O 155 (In2Ga) 3.22 0.06 -0.06", "O 146 (In3) 3.23 -0.36 0.03", "O 118 (In4) 3.51 -0.30 0.18", "In 6 (5 O) 3.57 0.53 0.19", "In 3 (5 O, was 4 O) 3.64 -0.19 -0.28", "O 73 (In3Zn) 3.68 0.06 0.05", "Ga 41 (4 O) 3.71 -0.04 -0.14", "Zn 59 (4 O) 3.76 0.17 0.02", "Ga 46 (4 O) 3.85 0.13 -0.02", "Zn 50 (4 O) 3.90 -0.47 0.03"]}, "initial-state_shifts_in_r²SCAN_of_the_cell's_95_O": {"mean_change_from_the_perfect_film_of_the_12_within_4_Å_eV": 0.06, "greatest_eV": {"here": 0.86, "at_the_same_sites_in_the_perfect_film": 0.98}, "number_over_+0.8_eV": {"here": 2, "at_the_same_sites_in_the_perfect_film": 2}}, "rough_addition_to_the_shifts_beside_the_defect_if_it_were_alone,_with_no_background_or_free_carriers,_as_a_point_charge_in_the_film's_calculated_static_permittivity_eV": 0.18, "mean_seconds_for_one_hole_on_16_vCPUs,_with_the_last_two_starting_from_r²SCAN's_orbitals": {"the start in PBEsol": 224, "r²SCAN": 392, "LAK": 444, "HSE06": 2278}, "run_times": ["r²SCAN ground state, with core levels and field gradients, in VASP, 2 runs (168 atoms): 481 to 848 s each on 16 vCPUs (AMD EPYC, Intel Xeon).", "single points with a core hole in r²SCAN, then LAK, then HSE06, in VASP, 2 runs (168 atoms): 3,230 to 3,447 s each on 16 vCPUs (AMD EPYC).", "LAK ground state, with core levels and field gradients, in VASP (168 atoms): 740 s on 16 vCPUs (Intel Xeon).", "HSE06 ground state, with core levels and field gradients, in VASP (168 atoms): 2,264 s on 16 vCPUs (Intel Xeon)."]}